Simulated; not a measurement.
{"material": "amorphous Hf₅₁Zr₄₀Sr₉ oxide", "nominal_atomic_percent": {"Hf": 17.53, "O": 65.64, "Sr": 3.09, "Zr": 13.75}, "how_its_cells_were_made": "The learned potential PET-MAD-S 1.6 cooled 6 melts of about 101 atoms (starting temperature 4200 to 4500 K) at 92 to 99 K/ps, with its pressure corrected to DFT's, to 45% of their starting temperature, and then to 300 K in a few ps. VASP, in r²SCAN+rVV10 without spin, then relaxed each glass's atoms and volume at 0 K. Springs kept the hot anions from pairing. So fast a quench leaves more disorder than a real glass has, and the composition may really crystallise or unmix.", "cell": "Number 1 of 6. One cell's values scatter about the glass's.", "atoms_in_the_cell": {"Hf": 18, "O": 67, "Sr": 3, "Zr": 14}, "structure": {"method": "A learned potential's quench, last relaxed in r²SCAN+rVV10 by our DFT code.", "cubic_cell_side_angstrom": 11.0, "positions_angstrom": {"Hf": [[3.49, 0.46, 5.01], [10.06, 4.62, 3.82], [0.91, 9.33, 8.59], [3.05, 5.96, 2.98], [4.05, 10.65, 8.4], [9.12, 8.36, 10.12], [7.68, 9.48, 3.98], [8.42, 6.36, 1.66], [10.83, 4.59, 8.55], [2.68, 3.94, 10.73], [4.3, 0.89, 1.82], [6.98, 4.88, 7.43], [6.43, 6.38, 4.36], [10.22, 3.2, 0.67], [5.92, 8.59, 10.94], [1.95, 3.17, 2.67], [9.48, 2.53, 6.13], [4.44, 3.95, 5.7]], "O": [[2.79, 9.67, 4.33], [7.67, 7.72, 2.9], [8.46, 8.79, 5.84], [2.76, 9.0, 7.95], [5.32, 5.75, 6.04], [10.48, 2.62, 7.97], [11.0, 1.61, 10.52], [7.51, 0.16, 5.13], [4.93, 2.0, 5.27], [9.95, 4.57, 10.26], [7.66, 6.4, 6.04], [8.78, 2.91, 4.09], [0.18, 0.12, 7.71], [7.97, 1.54, 10.09], [7.57, 3.05, 6.38], [10.39, 6.4, 4.87], [6.06, 0.69, 8.27], [2.9, 4.66, 6.82], [2.43, 6.83, 4.75], [4.95, 10.88, 3.6], [2.04, 7.36, 1.99], [1.6, 3.55, 9.04], [7.66, 9.75, 10.77], [7.5, 7.12, 10.95], [10.01, 7.44, 0.88], [2.07, 0.03, 9.36], [3.71, 1.71, 8.78], [8.12, 10.74, 2.43], [9.71, 4.81, 1.84], [7.07, 3.99, 9.32], [8.69, 0.79, 7.27], [2.31, 1.37, 6.36], [7.03, 4.81, 1.24], [10.37, 1.05, 5.12], [1.05, 3.89, 0.88], [5.41, 3.39, 7.47], [8.5, 7.93, 8.34], [10.95, 7.58, 9.39], [2.99, 1.58, 3.34], [5.92, 8.51, 4.64], [2.14, 5.85, 10.24], [2.69, 1.87, 0.81], [0.17, 10.94, 1.93], [10.93, 8.74, 6.76], [8.69, 2.07, 1.57], [4.65, 3.98, 10.31], [5.55, 9.66, 1.54], [10.14, 10.08, 9.77], [9.1, 5.08, 7.58], [5.77, 4.37, 3.97], [3.07, 10.31, 1.58], [9.79, 9.89, 4.09], [11.0, 2.58, 2.74], [0.55, 6.03, 7.3], [8.1, 5.39, 3.57], [1.01, 5.01, 3.34], [3.32, 4.42, 1.7], [4.79, 6.92, 3.06], [5.38, 1.01, 10.98], [6.02, 6.27, 8.58], [5.17, 9.25, 9.25], [10.91, 3.83, 5.56], [2.97, 4.14, 4.29], [6.12, 1.88, 2.21], [1.5, 9.05, 10.74], [4.83, 6.93, 10.98], [4.68, 10.62, 6.5]], "Sr": [[3.5, 6.61, 8.26], [6.4, 8.42, 7.14], [0.73, 8.44, 3.86]], "Zr": [[6.09, 5.44, 10.48], [1.01, 7.2, 0.21], [9.81, 0.84, 3.09], [9.57, 7.03, 6.7], [1.65, 1.7, 8.16], [1.46, 5.31, 5.57], [9.76, 10.35, 6.15], [7.17, 3.46, 2.83], [5.68, 2.39, 9.34], [6.43, 1.26, 6.39], [4.32, 9.03, 3.19], [7.29, 0.61, 0.78], [1.51, 0.02, 0.48], [9.61, 0.92, 9.15]]}}, "density": {"method": "The volume that VASP's r²SCAN+rVV10 gave after the learned potential's quench.", "known_error": "It was 4% from the measured density (root mean square) in 45 oxide glasses and dense films.", "g_per_cm3": 7.27}, "thermal_conductivity": {"method": "Calculated by the harmonic theory of Allen and Feldman, in r²SCAN+rVV10 without spin, by our plane-wave PAW DFT code. That relaxed the cell's atoms again at its volume, to 0.003 eV/Å, and found its force constants by perturbation theory, at 500 eV and Γ. They were interpolated to 4×4×4 wavevectors, with the long-ranged forces of the Born charges. A mode's diffusivity sums its couplings to the others by the heat flux, and we gave that sum's delta function a Gaussian's standard deviation of 1.1 meV, which is four spacings of the lower half of the modes. The modes have Bose–Einstein statistics, and the structure is frozen at every temperature. Anharmonicity, the long free paths of sound waves, any electrons' heat and a film's interfaces are left out.", "known_error": "It usually reads low, and it failed its check on films. For about 55 bulk oxide glasses at room temperature, it gave a median 0.8 of the measured value, and 0.65 to 1.1 for eight in ten. About a quarter of those were measured as diffusivities, which we multiplied by our own heat capacities. For 19 oxide and nitride films the median was 0.8 too, but that range was 0.5 to 1.6, and it predicted the changes between one laboratory's films no better than assuming none. In–Zn and In–Ga–Zn oxides read 0.45 to 0.75, and no oxide of Hf or Zr could be checked. Other temperatures are nearly unchecked, and the cold values can be much lower still, as Si₃N₄'s was at 100 K.", "at_300_k_w_per_m_k": 0.839, "along_x_y_and_z_at_300_k_w_per_m_k": [0.8, 0.844, 0.873], "by_temperature_w_per_m_k": {"100 K": 0.413, "150 K": 0.571, "200 K": 0.691, "250 K": 0.777, "300 K": 0.839, "400 K": 0.916, "500 K": 0.959, "600 K": 0.985}}, "dielectric_response": {"method": "Perturbation theory in r²SCAN+rVV10 by our DFT code, on a shifted 2×2×2 mesh, with the ions' part from the harmonic modes at Γ. One soft mode can dominate that part in a cell.", "known_error": "These weren't themselves checked against measurements. In 356 oxide cells both constants were a median 2% above those of a method in VASP, whose static constant erred by about 25% against measured oxides. That one was 1.6 to 1.8 times too high for five of nine films with much La or Zr, and only 0.4 to 0.6 of the four highest measured constants, those of Nb₂O₅, SrTa₂O₆, LaLuO₃ and a bismuth borate.", "electronic_dielectric_constant": 4.3, "static_dielectric_constant": 19.6, "mean_born_charges_e": {"Hf": 4.9, "O": -2.49, "Sr": 2.66, "Zr": 5.02}}, "run_times": ["r²SCAN+rVV10 relaxation, perturbation theory with a field and Allen–Feldman sums in our DFT code (102 atoms): 822 s on 16 vCPUs (AMD EPYC)."]}